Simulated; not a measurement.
{"title": "First ligand exchange, on amorphous InGaZnO₄ with 6.9 OH per nm²: BCl₃ binds at O–H and loses Cl as HCl", "sort": "first ligand exchange", "process": "Steps of this sort occur in a precursor's half-cycle of atomic layer deposition. These molecules and this surface are one of many combinations that were calculated for comparison, and need not be a working process.", "equation": "O–H* + BCl₃ → O–BCl₂* + HCl", "notation": "A star marks what is bound to the surface.", "surface": "amorphous InGaZnO₄ with 6.9 OH per nm²", "molecules": ["BCl₃, boron trichloride", "HCl, hydrogen chloride"], "series": [{"series": "on several surfaces: BCl₃ binds at X–H and loses Cl as HCl", "what_changes": "the surface", "here": "amorphous InGaZnO₄ with 6.9 OH per nm²"}, {"series": "on amorphous InGaZnO₄ with 6.9 OH per nm²: MCl₃ binds at O–H and loses Cl as HCl", "what_changes": "the central atom M", "here": "B"}, {"series": "on amorphous InGaZnO₄ with 6.9 OH per nm²: BCl₃ loses one Cl after another, the first as it arrives from the gas", "what_changes": "the number of ligands already lost", "here": 0}], "method": {"slab": "The slab was cut from a glass that the learned potential PET-MAD-S 1.6 quenched from the melt, and that r²SCAN+rVV10 relaxed to zero stress. Its lower part is held, and carries three split water molecules. That potential placed the water, and annealed the slab, and r²SCAN+rVV10 then chose among several forms. This is one patch of 1.2 nm² of one glass, whose sites differ from each other and from other patches'. For this record DFT relaxed all but the 49 held atoms of the slab's 105 (Ga₁₂In₁₂Zn₁₂H₁₄O₅₅), in a periodic cell of 10.83 by 10.76 Å at 88° (1.16 nm²) that is 27.5 Å high. Any DFT that went into making the slab beforehand, as for its lattice constants, was done in our DFT code, another plane-wave PAW code.", "dft": "Plane-wave PAW DFT in VASP 6.6.1, with a cutoff of 500 eV, the Γ point alone, Gaussian smearing of 0.01 eV and a dipole correction. Each gas is one molecule in a box, at the same cutoff. The PAW datasets are VASP's B_GW, Cl_h, Ga_d, H_GW, In_d, O_GW_new and Zn_GW, whose projectors are applied in real space on slabs. Structures were converged on r²SCAN+rVV10's own forces, to 0.03 eV/Å unless a doubt says otherwise, by our optimiser, in which a learned potential only chooses the next point. Each energy is then a single point from a fresh start, with its total moment held at a whole number. Where a closed shell on a slab had orbitals that polarise easily, or a narrow gap, a start with opposed moments was tried too, and a triplet if that won, if the gap was narrow or, in r²SCAN+rVV10, if one atom had filled and empty levels close together. A molecule with a small gap was tried at other total moments. Other methods began from r²SCAN+rVV10's moments, and on a slab kept an open shell's total. The lowest state is given, and that search can miss a lower one. The values in HSE06-D3(BJ), rev-vdW-DF2 and RPBE are such single points on r²SCAN+rVV10's structures, and not those methods' own minima or saddles. RPBE has no dispersion term, so can put a state that dispersion binds, as it does a large adsorbed molecule, far too high. Short launches in RPBE start each run, seed its spins, and print the charges of r²SCAN+rVV10's orbitals, which they then hold still. Their energies and forces, of which VASP can warn, aren't used.", "search": "Paths were searched with the potential PET-MAD (PET-MAD-S 1.6, learned from r²SCAN without spin), with D3(BJ) added. From 22 choices of reacting atoms it relaxed 224 poses with the bonds half made, tried to climb from 44 of them to saddles, and drove the bonds from 20 other starts, and found 9 paths, repeats included. The choices were of these sorts: at an OH bonded to one Ga, with that group's own hydrogen; at an OH bonded to two Zn, with that group's own hydrogen; at an OH bonded to one Ga and one In, with that group's own hydrogen; at an OH bonded to one Ga, with the proton of a neighbour, an OH bonded to one Ga; at an OH bonded to two Zn, with the proton of a neighbour, an OH bonded to one In and one Zn; at an OH bonded to one Ga, with the proton of a neighbour, an OH bonded to two Zn; at an OH bonded to one Ga and one In, with the proton of a neighbour, an OH bonded to one Ga and one In. A second learned potential made 170 further searches for saddles and relaxed 200 poses of the adsorbed gas. 4 of the lowest paths were then tried in DFT. The record gives one that runs downhill from the gas if there is one, and otherwise the lowest, preferring those without side reactions. Each saddle has a negative curvature in DFT, and was followed down on both sides. A lower path, or another reaction altogether, may exist. Any barrier between the gas and the path's start wasn't searched for in DFT.", "zero_point_terms": "They are harmonic, from the vibrations of 10 atoms at and around the reacting bonds, with all the others held. Each is for r²SCAN+rVV10's own states, and needn't suit a method whose value is between others. DFT's are from central differences of 0.03 Å, which soften the turning of an X–H, so that a free H₂'s or HF's reads up to about 200i cm⁻¹. "}, "known_errors": ["This sort of step missed our check against measurements. Against 4 measured apparent activation energies, of silanes with silica's OH and of water with Al–CH₃, with zero-point terms added, r²SCAN+rVV10 was off by 0.27 eV on average (31% of their mean size), and too low in 2. On the same structures the error was 0.26 eV (30%) in HSE06-D3(BJ), 0.28 eV (33%) in rev-vdW-DF2, 0.48 eV (56%) in RPBE. Of 5 differences over 0.3 eV between those cases, r²SCAN+rVV10 had the right sign in 3, and was off by 0.45 eV (55%) on average. One reference was measured in supercritical CO₂, and one is our slope through two measured rates. No barrier of a metal precursor, or on a nitride, was checked. As a rough test of energies, one molecule's ligand exchanges in r²SCAN+rVV10 released this share of a whole cycle's measured heat, which includes the film's condensation: 72% for Al₂O₃. These checks, and any counts of repeated searches, are from calculations in our DFT code, another code. On our DFT code's structures for 81 cases, VASP's barriers and energies differed from that code's by a mean 0.016 eV in r²SCAN+rVV10 (1.4% of their mean size), by 0.009 eV or less in HSE06-D3(BJ) and RPBE (under 1%), and by 0.031 eV in rev-vdW-DF2 (3%). In the 38 quickest of 64 cases that were repeated whole, r²SCAN+rVV10's values differed by a median 0.013 eV (1%). But three of those searches ended with another path or site, and had values up to fourfold, or 1.5 eV, apart.", "In 97 random steps of this kind, searched with one potential, a second search with twice the tries found a path more than 0.1 eV lower, or one with no barrier, in 16, where barriers averaged 0.9 eV. Three slower ones hadn't ended, and neither search can find a mechanism that wasn't among its routes.", "In our DFT code, a finer k-mesh moved barriers and reaction energies by under 0.01 eV on average (under 1%), and by 0.17 eV at most.", "Energies are electronic ones, extrapolated to no smearing, with no zero-point, thermal or entropy terms and no spin–orbit coupling. They hold for this slab and coverage, and the slab's size wasn't varied for this case."], "doubts": ["Some of these results are doubtful; see the notes after them."], "reacting_bonds": {"site_and_mechanism": "at an OH bonded to one Ga, with the proton of a neighbour, an OH bonded to one Ga", "bonds_to_form": ["H98–Cl107", "B106–O66"], "bonds_to_break": ["O97–H98"], "bonds_free_to_break_or_stay": ["B106–Cl107"]}, "outcome": "One saddle was found on the path. After that the atoms had to be dragged into the product's bonding, and fell out of it when they were let go, so the path's end is no minimum. The path's end lies 0.26 eV above the saddle, so the whole step needs more than its barrier. The path's largest rise is from the adsorbed complex to the products apart.", "values": [{"quantity": "barrier, for a part of the step", "definition": "The energy of the saddle less that of the adsorbed complex. The path itself starts 0.63 eV above the latter, and no barrier between those two was calculated.", "eV": {"r²SCAN+rVV10": 0.91, "HSE06-D3(BJ)": 0.99, "rev-vdW-DF2": 0.8, "RPBE": 0.43}}, {"quantity": "saddle's energy from the gas, for a part of the step", "definition": "The energy of the saddle less that of the reactants apart. It's negative where the saddle lies below the gas's level.", "eV": {"r²SCAN+rVV10": -1.51, "HSE06-D3(BJ)": -1.45, "rev-vdW-DF2": -1.3, "RPBE": -0.14}}, {"quantity": "largest rise", "definition": "Each method's own largest rise from one state to a later one, between the reactants and the products, among the states that it calculated. In r²SCAN+rVV10 it's from the adsorbed complex to the products apart.", "eV": {"r²SCAN+rVV10": 1.39, "HSE06-D3(BJ)": 1.36, "rev-vdW-DF2": 1.19, "RPBE": 0.43}}, {"quantity": "adsorption energy", "definition": "The energy of the adsorbed complex less that of the reactants apart. It's negative where the gas binds. The value includes a change of the surface's own, in which Zn60–O61, O61–H99, O67–Zn73 and Zn75–O100 parted. Places near the reacting sites were searched, and DFT also began from the lowest pose of a separate search over the whole face.", "eV": {"r²SCAN+rVV10": -2.42, "HSE06-D3(BJ)": -2.44, "rev-vdW-DF2": -2.09, "RPBE": -0.56}}, {"quantity": "reaction energy", "definition": "The energy of the products apart less that of the reactants apart. It's negative where the step releases energy. The surface after was relaxed from this path's end, and may not be in its lowest form.", "eV": {"r²SCAN+rVV10": -1.02, "HSE06-D3(BJ)": -1.07, "rev-vdW-DF2": -0.9, "RPBE": -0.44}}, {"quantity": "reaction energy to the lowest product found", "definition": "The same equation's energy, to the lowest product of a separate search over sites and conformers, which a learned potential proposed and DFT relaxed. No path to that product was calculated. This case's series take this value. Its route or site, before it relaxed: at an OH bonded to two Zn, with the proton of a neighbour, an OH bonded to one In and one Zn. In it O94 is bonded to H95, B106 and Zn62; O100 is bonded to B106, In63 and Zn75; B106 is bonded to O100, O94, Cl109 and Cl107.", "eV": {"r²SCAN+rVV10": -1.28, "HSE06-D3(BJ)": -1.35, "rev-vdW-DF2": -1.17, "RPBE": -0.64}, "agreement": "The slab's 3 methods with dispersion agree on the sign, and span 0.18 eV, or 14% of r²SCAN+rVV10's value. RPBE, without dispersion, has the same sign as r²SCAN+rVV10."}], "notes": ["Where two minima follow each other on the path, the saddle between them wasn't located. They can differ in conformation or in bonding.", "No rate is given, since the barrier or the vibrations that were calculated don't support one.", "HSE06-D3(BJ)'s exact exchange is on VASP's coarser grid (PRECFOCK = Fast). "], "states": {"about": "All of these are r²SCAN+rVV10's, unless a key names another method. An atom's number is its place in the cell, and a bonded neighbour is any atom within about 1.3 times the sum of the covalent radii, which at a saddle can be a mere contact. Energies count from the surface before the step, with any arriving gas far away. An imaginary wavenumber is from DFT's curvature along a direction that the optimiser's model gave, so its size is roughly a lower limit. Stiff vibrations are the harmonic ones above 1300 cm⁻¹, of the atoms around the reacting bonds alone. A slab's gap and edges are those of the whole thin slab at its k-points, surface states and underside included, so they aren't the material's own. Where a molecule has no bound empty level, its LUMO is a state of its box. The dipole is the whole cell's, and is positive where its positive end is on top. Bader's charges are from VASP's smooth valence density, in basins that critic2 found, and in tests lay up to 0.23 e from those of our DFT code (about 6% of Si's, and 10% of H's). ", "in_order": [{"state": "the surface before the step", "is": "a minimum", "lengths_Å": {"O97–H98": 0.96}, "stiff_vibrations_per_cm": [3695, 3821], "bonded_neighbours_Å": {"O66": "H102 0.97, Ga81 1.79", "O97": "H98 0.96, Ga83 1.82", "H98": "O97 0.96"}, "bader_charges_e": {"O66": -1.27, "O97": -1.32, "H98": 0.66}, "gap_eV": {"r²SCAN+rVV10": 1.87, "HSE06-D3(BJ)": 3.01}, "band_edges_from_the_vacuum_eV": {"r²SCAN+rVV10": {"highest_filled": -5.86, "lowest_empty": -3.99}, "HSE06-D3(BJ)": {"highest_filled": -6.69, "lowest_empty": -3.68}}, "dipole_e_Å": -0.34}, {"state": "the arriving gas", "is": "a molecule of BCl₃", "lengths_Å": {"B106–Cl107": 1.74}, "bonded_neighbours_Å": {"B106": "Cl107 1.74, Cl108 1.74, Cl109 1.74", "Cl107": "B106 1.74"}, "bader_charges_e": {"B106": 2.09, "Cl107": -0.69}, "homo_lumo_gap_eV": {"r²SCAN+rVV10": 5.67, "HSE06-D3(BJ)": 6.54}}, {"state": "the adsorbed complex", "is": "a minimum off the path, the lowest that was found with the gas whole, which may lie at another site", "energy_eV": -2.42, "lengths_Å": {"B106–Cl107": 1.82, "B106–O61": 1.36, "Cl109–Zn60": 2.41}, "stiff_vibrations_per_cm": [3761, 3769], "bonded_neighbours_Å": {"Zn60": "O78 1.86, O40 1.93, O49 2.04, Cl109 2.41", "O61": "B106 1.36, Zn75 1.94, Zn73 2.00", "B106": "O61 1.36, Cl107 1.82, Cl108 1.94, Cl109 2.02", "Cl107": "B106 1.82", "Cl109": "B106 2.02, Zn60 2.41"}, "bader_charges_e": {"Zn60": 1.27, "O61": -1.49, "B106": 2.12, "Cl107": -0.73, "Cl109": -0.65, "sum over the atoms from the gas": 0.03}, "gap_eV": {"r²SCAN+rVV10": 2.2, "HSE06-D3(BJ)": 3.33}, "dipole_e_Å": -0.61, "other_bonds_since_the_reactants": "Ga58–O67, Zn60–Cl109, O61–Zn73, O61–B106 and H99–O100 formed, and Zn60–O61, O61–H99, O67–Zn73 and Zn75–O100 parted"}, {"state": "the path's start", "is": "a minimum", "energy_eV": -1.79, "lengths_Å": {"H98–Cl107": 3.82, "B106–O66": 1.47, "O97–H98": 0.96, "B106–Cl107": 1.83}}, {"state": "the saddle", "is": "a saddle", "energy_eV": -1.51, "lengths_Å": {"H98–Cl107": 2.51, "B106–O66": 1.37, "O97–H98": 0.97, "B106–Cl107": 2.17}, "angles_deg": {"O97–H98–Cl107": 124, "B106–Cl107–H98": 84, "Cl107–B106–O66": 98}, "stiff_vibrations_per_cm": [1676, 2445, 3620], "bonded_neighbours_Å": {"O66": "B106 1.37, Ga81 1.91", "O97": "H98 0.97, H102 1.04, Ga83 1.98", "H98": "O97 0.97", "B106": "O66 1.37, Cl109 1.83, Cl108 1.86, Cl107 2.17", "Cl107": "B106 2.17, Ga81 2.63"}, "bader_charges_e": {"O66": -1.47, "O97": -1.31, "H98": 0.67, "B106": 2.11, "Cl107": -0.65}, "gap_eV": {"r²SCAN+rVV10": 1.84, "HSE06-D3(BJ)": 2.97}, "dipole_e_Å": -0.71, "other_bonds_since_the_reactants": "Ga81–Cl107 and O97–H102 formed, and O66–H102 parted"}, {"state": "intermediate 1", "is": "a minimum", "energy_eV": -2.01, "lengths_Å": {"H98–Cl107": 2.08, "B106–O66": 1.3, "O97–H98": 1.0, "B106–Cl107": 3.35}, "other_bonds_since_the_reactants": "Ga81–Cl107 and O97–H102 formed, and O66–H102 parted"}, {"state": "the path's end", "is": "no minimum, but the point to which the atoms were dragged", "energy_eV": -1.25, "lengths_Å": {"H98–Cl107": 1.28, "B106–O66": 1.31, "O97–H98": 2.74, "B106–Cl107": 3.89}, "other_bonds_since_the_reactants": "O97–H102 formed, and O66–H102 parted"}, {"state": "the surface after the step", "is": "a minimum", "lengths_Å": {"B106–O66": 1.31}, "stiff_vibrations_per_cm": [1414, 3764], "bonded_neighbours_Å": {"O66": "B106 1.31, Ga81 1.84", "O97": "H102 0.97, Ga83 1.81", "B106": "O66 1.31, Cl109 1.78, Cl108 1.79"}, "bader_charges_e": {"O66": -1.47, "O97": -1.29, "B106": 2.18}, "gap_eV": {"r²SCAN+rVV10": 1.87, "HSE06-D3(BJ)": 3.01}, "band_edges_from_the_vacuum_eV": {"r²SCAN+rVV10": {"highest_filled": -5.99, "lowest_empty": -4.12}, "HSE06-D3(BJ)": {"highest_filled": -6.8, "lowest_empty": -3.79}}, "dipole_e_Å": -0.42, "other_bonds_since_the_reactants": "O97–H102 formed, and O66–H102 parted"}, {"state": "the leaving gas", "is": "a molecule of HCl", "lengths_Å": {"H98–Cl107": 1.28}, "stiff_vibrations_per_cm": [2972], "bonded_neighbours_Å": {"H98": "Cl107 1.28", "Cl107": "H98 1.28"}, "bader_charges_e": {"H98": 0.28, "Cl107": -0.28}, "homo_lumo_gap_eV": {"r²SCAN+rVV10": 7.8, "HSE06-D3(BJ)": 8.31}}]}, "structures": {"about": "Positions in Å of the reacting groups and the atoms that hold them, with the vacuum along +z. The slab is periodic in its plane, so two bonded atoms may be printed a cell apart. The minima and saddles are r²SCAN+rVV10's.", "the path's start": "O66 6.87 6.40 17.25; Ga81 8.51 6.40 16.34; Ga83 7.05 9.21 15.52; O97 6.11 8.81 17.07; H98 6.19 9.41 17.81; H102 6.48 7.36 17.31; B106 6.63 5.54 18.42; Cl107 7.17 6.39 19.95; Cl108 7.68 4.00 18.11; Cl109 4.82 5.14 18.51", "the saddle": "O66 6.62 6.04 16.62; Ga81 8.49 6.40 16.48; Ga83 7.09 9.17 15.47; O97 5.96 8.52 16.96; H98 6.33 8.60 17.86; H102 6.06 7.49 16.79; B106 6.48 5.46 17.85; Cl107 7.73 6.84 18.96; Cl108 7.36 3.84 18.10; Cl109 4.80 5.47 18.56", "the surface after the step": "O66 7.01 6.06 17.40; Ga81 8.50 6.39 16.37; Ga83 6.99 9.22 15.59; O97 6.08 9.21 17.16; H102 6.05 8.31 17.49; B106 6.70 4.96 18.04; Cl108 7.82 3.57 18.21; Cl109 5.10 4.78 18.79"}, "notes_on_the_results": {"doubts": ["The path's start lies 0.63 eV above the adsorbed complex. No path up to it was converged, so a higher saddle may lie there. Or a much easier way may start from that complex.", "By the adsorbed complex, O61–H99 parted too. The equation doesn't show that, and the energies include it.", "By intermediate 1, O66–H102 parted too. The equation doesn't show that, and the energies include it."]}, "run_times": ["search for the step's paths with the learned potential PET-MAD and D3(BJ) (109 atoms): 5,740 s on 16 vCPUs (AMD EPYC).", "first guesses at the step's saddles with the learned potential PET-MAD and D3(BJ) (109 atoms): 372 s on 16 vCPUs (AMD EPYC).", "searches for saddles and their ends with a learned potential, and not DFT, 3 runs (109 atoms): 30 to 557 s each on one shared H100.", "turning groups about their bonds, with no energies: 2 s on 4 vCPUs (AMD EPYC).", "relaxations with a learned potential, and not DFT, 2 runs (107 to 109 atoms): 9 to 43 s each on one shared H100.", "checks of the proposed structures with the learned potential PET-MAD and D3(BJ), 2 runs (109 atoms): 30 to 403 s each on 8 vCPUs (Intel Xeon).", "r²SCAN+rVV10 relaxation in VASP, with the learned potential PET-MAD choosing the steps, 11 runs (105 to 109 atoms): 822 to 3,820 s each on 32 vCPUs (AMD EPYC, Intel Xeon).", "r²SCAN+rVV10 single point in VASP, after a rough start in RPBE, 15 runs (105 to 109 atoms): 615 to 1,028 s each on 32 vCPUs (AMD EPYC, Intel Xeon).", "r²SCAN+rVV10 relaxation of a molecule in VASP, with the learned potential PET-MAD choosing the steps, 2 runs (2 to 4 atoms): 68 to 182 s each on 8 vCPUs (AMD EPYC).", "r²SCAN+rVV10 single point of a molecule in VASP, after a rough start in RPBE, 2 runs (2 to 4 atoms): 98 to 108 s each on 8 vCPUs (AMD EPYC, Intel Xeon).", "r²SCAN+rVV10 search for saddles and their ends in VASP, with the learned potential PET-MAD choosing the steps (109 atoms): 30,698 s on 32 vCPUs (AMD EPYC).", "search for the lowest product with the learned potential PET-MAD and D3(BJ) (109 atoms): 720 s on 16 vCPUs (AMD EPYC).", "rev-vdW-DF2 single point in VASP, after a rough start in RPBE, 5 runs (105 to 109 atoms): 678 to 953 s each on 16 vCPUs (AMD EPYC, Intel Xeon).", "RPBE single point in VASP, after a rough start in RPBE, 5 runs (105 to 109 atoms): 436 to 638 s each on 16 vCPUs (AMD EPYC, Intel Xeon).", "HSE06-D3(BJ) single point in VASP, after a rough start in RPBE, 5 runs (105 to 109 atoms): 1,147 to 1,966 s each on 32 vCPUs (AMD EPYC, Intel Xeon).", "rev-vdW-DF2 single point of a molecule in VASP, after a rough start in RPBE, 2 runs (2 to 4 atoms): 40 to 46 s each on 8 vCPUs (AMD EPYC, Intel Xeon).", "RPBE single point of a molecule in VASP, after a rough start in RPBE, 2 runs (2 to 4 atoms): 14 to 20 s each on 8 vCPUs (Intel Xeon).", "HSE06-D3(BJ) single point of a molecule in VASP, after a rough start in RPBE, 2 runs (2 to 4 atoms): 23 to 34 s each on 8 vCPUs (AMD EPYC, Intel Xeon).", "r²SCAN+rVV10 force constants by finite differences in VASP, 4 runs (105 to 109 atoms): 5,291 to 10,315 s each on 32 vCPUs (AMD EPYC, Intel Xeon).", "r²SCAN+rVV10 force constants by finite differences in VASP, 2 runs (2 to 4 atoms): 295 to 737 s each on 8 vCPUs (AMD EPYC, Intel Xeon)."]}